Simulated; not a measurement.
{"case": "Al in place of Ga at the interface of Pd(001) on GaAs(001)", "method": "The results below are calculated by density functional theory, and not measured. Each follows the name of its functional. The learned potential PET-MAD relaxed 66 starting structures. From its lowest, r²SCAN in our DFT code (PAW, 500 eV, Gaussian smearing of 0.1 eV) relaxed 5 to 0.02 eV/Å on a shifted 3×3 k-mesh, and gave the listed sites' values on 5×5. The slab has a dipole correction. Its two ends are held, at the distance that PET-MAD's relaxation or else the clean cell gave, unless r²SCAN's stress across it was over 0.3 GPa and so reset that. HSE06, also in our DFT code, ran on the whole cell at r²SCAN's structures. Its value is its difference from r²SCAN on 2×2, added to r²SCAN's. Taking that on 2×2 with another shift instead moves the energies and shifts that are given by up to 0.01 eV. For 3 of HSE06's sites our DFT code warned that a state with a gap or unpaired electrons might lie lower, which wasn't pursued. Band edges are the bulk crystal's in the same functional, placed in the cell by the potential at its atoms. For the lower density, only each region's lowest site, and any undistorted rival of a distorted one, were relaxed again by r²SCAN in a wider cell, with spin where they had it and values on 3×3. The meshes leave a change of under about 0.03 eV between the densities unresolved. A site has spin only where a moment is given. Nothing has spin–orbit coupling.", "check_against_measurements": "Too few measurements were found to check this method on compounds: r²SCAN missed 5 measured shifts of the barrier, all but one by hydrogen at an unknown density, by 0.06 eV (root mean square), against 0.14 eV for guessing no change. At contacts on Si and Ge the same method failed its checks of both segregation energies and shifts. No measurement tested a segregation or partition energy at a contact on a compound, which site is lowest, the barriers themselves, or any value in HSE06 or at the lower density.", "numerical_checks": "In 24 cases at contacts, r²SCAN single points in VASP came within 0.08 eV of our DFT code's for one segregation energy each and any shift, and a finer k-mesh moved those by up to 0.04 eV. A longer search found no lower site for that energy but for a form of Se in Si that only a dense sheet can take. A slab thinner by a fifth moved four dopants' energies at one contact by up to 0.07 eV from the semiconductor's interior and 0.13 eV from the metal's.", "limits": "This is one ordered interface at 0 K, with one dopant atom in each cell. It has no steps, dislocations, vacancies, clusters or second phases, which can dominate a real sample, and nothing tests whether so much of the dopant would dissolve.", "interface": "Calculated figures here are r²SCAN's, unless another method is named. Pd (fcc, space group Fm-3m, with a = 3.91 Å before straining) is laid with its (001) face on GaAs(001), and its [1 0 0] direction along the semiconductor's [1 1 0]. The semiconductor has r²SCAN's own lattice, and the contact is strained to fit it, by +2.5% both along that direction and across it. This orientation was picked because it fits a small cell, and needn't be the one in which a real film grows. The GaAs ends in a plane of 4 Ga. The next plane has 8 Pd, and the one over it 8 Pd. The bonds from the semiconductor to the contact, up to 1.2 times the sum of the covalent radii, are 16 Ga–Pd of 2.49 to 2.51 Å and 2 As–Pd of 2.73 Å. The slab has 30 Å of the semiconductor under 15 Å of the contact. The contact's far face is held on the strained crystal's sites, and is bare. The clean slab is calculated without spin, though r²SCAN would give the contact moments of up to 0.5 μB an atom, which the real metal lacks. Hydrogen closes 6 of the 8 bonds of the semiconductor's far face, and lone pairs fill the rest. The learned potential PET-MAD searched over where each crystal ends and how the two lie, with single atoms of Pd added or removed, and r²SCAN relaxed 3 of its lowest structures. The lowest that stayed abrupt was taken, with chemical potentials in the middle of their range. Short anneals with that potential then found no lower arrangement of the same atoms. The search may have missed a lower structure, and kept only abrupt ones, so any mixing or further reaction of the two crystals is left out. The structure wasn't compared with a measured one.", "definitions": "The segregation energy is that of the cell with Al on the lowest site found at the interface, less that with it on the lowest found in one side's interior, both in place of Ga. It is negative where the dopant prefers the interface, which reaches from about 3.9 Å under the boundary to 3.6 Å over it. The boundary is the height at which GaAs, below, meets Pd. The energies in sites count from that lowest site at the interface. Every cell is neutral and has one dopant, so in an interior too the dopants form a sheet. Its carriers can pass to the other side, 1 to 2 nm away, so that reference isn't a bulk crystal's at a set Fermi level. The shift is the doped cell's barrier for electrons less the clean cell's, from the electrostatic potential at the deep atoms of each side, so that it includes any band bending in the first 1 to 2 nm. The barrier for holes changes by as much the other way. A barrier lies between the Fermi level and a band edge of bulk GaAs, and is negative where the Fermi level is in that band. It wasn't tried in place of As or Pd or as an interstitial, where it may lie lower.", "warnings": ["HSE06 had a coarse k-mesh here, on which other contacts' shifts were up to about 0.1 eV off.", "Some of these results are doubtful; see the notes after them."], "dopant_density_in_1e14_per_cm2": 1.56, "segregation_energy_eV": {"from the interior of GaAs": {"r2SCAN": -0.16, "HSE06": -0.22}}, "electron_barrier_shift_eV": {"r2SCAN": -0.01, "HSE06": 0.0}, "lowest_site_at_the_interface": {"relaxed_in": "r2SCAN", "place": "the first atomic layer of GaAs", "sort": "in place of Ga", "height_over_the_boundary_A": -0.7, "neighbours": "4 Pd at 2.43 to 2.47 Å and 2 As at 2.48 to 2.49 Å", "replaces_atom": 82}, "barriers_eV": {"r2SCAN": {"clean": {"for electrons": 0.55, "for holes": 0.41}, "doped": {"for electrons": 0.54, "for holes": 0.42}}, "HSE06": {"clean": {"for electrons": 0.79, "for holes": 0.56}, "doped": {"for electrons": 0.79, "for holes": 0.56}}}, "at_a_lower_density_in_r2SCAN": {"dopant_density_in_1e14_per_cm2": 0.78, "segregation_energy_eV": {"from the interior of GaAs": -0.16}, "electron_barrier_shift_eV": 0.0, "neighbours_at_the_interface": "4 Pd at 2.44 to 2.47 Å and 2 As at 2.48 to 2.49 Å"}, "sites": [{"relaxed_in": "r2SCAN", "place": "the interior of GaAs", "sort": "in place of Ga", "height_over_the_boundary_A": -15.0, "neighbours": "4 As at 2.45 Å", "replaces_atom": 39, "counts_as_the_interface": false, "energy_eV": {"r2SCAN": 0.16, "HSE06": 0.22}}, {"relaxed_in": "r2SCAN", "place": "the seventh atomic layer of GaAs", "sort": "in place of Ga", "height_over_the_boundary_A": -9.3, "neighbours": "4 As at 2.46 Å", "replaces_atom": 65, "counts_as_the_interface": false, "energy_eV": {"r2SCAN": 0.16}}, {"relaxed_in": "r2SCAN", "place": "the third atomic layer of GaAs", "sort": "in place of Ga", "height_over_the_boundary_A": -3.7, "neighbours": "4 As at 2.44 to 2.45 Å", "replaces_atom": 80, "counts_as_the_interface": true, "energy_eV": {"r2SCAN": 0.18}, "electron_barrier_shift_eV": {"r2SCAN": 0.01}}, {"relaxed_in": "r2SCAN", "place": "the third atomic layer of GaAs", "sort": "in place of Ga", "height_over_the_boundary_A": -3.5, "neighbours": "4 As at 2.45 to 2.47 Å", "replaces_atom": 100, "counts_as_the_interface": true, "energy_eV": {"r2SCAN": 0.17, "HSE06": 0.22}, "electron_barrier_shift_eV": {"r2SCAN": 0.02, "HSE06": 0.01}}, {"relaxed_in": "r2SCAN", "place": "the first atomic layer of GaAs", "sort": "in place of Ga", "height_over_the_boundary_A": -0.7, "neighbours": "4 Pd at 2.43 to 2.47 Å and 2 As at 2.48 to 2.49 Å", "replaces_atom": 82, "counts_as_the_interface": true, "energy_eV": {"r2SCAN": 0.0, "HSE06": 0.0}, "electron_barrier_shift_eV": {"r2SCAN": -0.01, "HSE06": 0.0}}], "change_in_an_electrons_potential_energy": {"about": "In r²SCAN, with the dopant on that lowest site: the median over the other atoms in slices of 4 Å, against the deep atoms of GaAs.", "height_over_the_boundary_A": [-30, -26, -22, -18, -14, -10, -6, -2, 2, 6, 9, 14], "eV": [0.0, 0.0, 0.0, 0.0, 0.0, 0.0, 0.0, -0.01, 0.01, 0.01, 0.01, 0.01]}, "structures": {"about": "Cartesian positions in Å, both relaxed in r²SCAN. The doped one has the lowest site at the interface, and began from PET-MAD's relaxed structure. Atoms count from 1.", "cell": [[8.0141, 0.0, 0.0], [0.0, 8.0141, 0.0], [0.0, 0.0, 60.3954]], "boundary_z": 38.11, "held_atoms": [1, 2, 8, 9, 15, 16, 22, 23, 29, 30, 31, 32, 33, 34, 123, 124, 129, 130, 135, 136, 141, 142, 147, 148, 153, 154, 159, 160, 165, 166], "clean": ["As 1.993 0.056 7.398", "Ga 4.170 4.029 9.005", "As 3.997 6.028 10.418", "Ga 6.000 1.987 11.835", "As 6.000 4.011 13.237", "Ga 8.012 0.005 14.670", "As 8.003 2.008 16.088", "As 1.992 3.876 7.787", "Ga 3.823 0.022 9.005", "As 3.997 2.021 10.418", "Ga 6.000 6.035 11.837", "As 6.000 0.005 13.268", "Ga 7.995 4.012 14.670", "As 8.003 6.015 16.088", "As 6.001 7.883 7.787", "Ga 7.829 4.029 9.005", "As 8.004 6.028 10.418", "Ga 1.993 2.028 11.837", "As 1.993 4.012 13.269", "Ga 3.988 0.005 14.670", "As 3.997 2.009 16.088", "As 6.000 4.062 7.398", "Ga 0.164 0.022 9.005", "As 8.004 2.021 10.418", "Ga 1.993 5.994 11.836", "As 1.993 0.004 13.238", "Ga 4.006 4.012 14.670", "As 3.997 6.016 16.088", "H 1.991 6.561 7.277", "H 1.995 4.652 6.500", "H 1.991 2.508 7.155", "H 6.002 6.514 7.157", "H 6.001 0.644 6.500", "H 6.000 2.554 7.277", "Ga 1.993 6.013 17.504", "As 1.993 0.005 18.920", "Ga 3.997 4.012 20.340", "As 3.995 6.015 21.758", "Ga 6.001 2.008 23.172", "As 6.001 4.011 24.589", "Ga 8.000 0.004 26.012", "As 7.997 2.008 27.430", "Ga 1.994 6.014 28.832", "As 1.994 0.004 30.244", "Ga 3.975 4.011 31.685", "Ga 1.993 2.011 17.505", "As 1.993 4.012 18.924", "Ga 3.995 0.005 20.340", "As 3.995 2.008 21.758", "Ga 6.001 6.015 23.173", "As 6.001 0.004 24.589", "Ga 7.999 4.011 26.012", "As 7.997 6.015 27.430", "Ga 1.994 2.008 28.832", "As 1.994 4.011 30.244", "Ga 3.975 0.004 31.685", "Ga 6.000 6.018 17.506", "As 6.000 0.005 18.926", "Ga 8.004 4.012 20.340", "As 8.006 6.015 21.758", "Ga 1.994 2.008 23.179", "As 1.994 4.011 24.599", "Ga 4.002 0.004 26.012", "As 4.005 2.008 27.430", "Ga 6.001 6.015 28.863", "As 6.001 0.004 30.288", "Ga 0.013 4.011 31.685", "Ga 6.000 2.006 17.506", "As 6.000 4.012 18.922", "Ga 8.006 0.005 20.340", "As 8.006 2.008 21.758", "Ga 1.994 6.015 23.179", "As 1.994 0.004 24.598", "Ga 4.002 4.011 26.012", "As 4.005 6.015 27.430", "Ga 6.001 2.008 28.863", "As 6.001 4.011 30.288", "Ga 0.013 0.004 31.685", "As 3.958 6.014 33.103", "Ga 6.001 2.007 34.446", "As 6.001 4.011 35.834", "Ga 7.901 0.003 37.393", "Pd 1.994 4.010 38.749", "Pd 0.041 4.011 40.828", "Pd 6.001 4.011 42.706", "Pd 7.985 2.007 38.900", "Pd 6.001 2.007 40.862", "Pd 3.982 2.007 42.709", "As 3.958 2.007 33.103", "Ga 6.001 6.014 34.446", "As 6.001 0.004 35.834", "Ga 7.901 4.011 37.393", "Pd 1.994 0.004 38.749", "Pd 0.041 0.004 40.828", "Pd 6.001 0.004 42.706", "Pd 7.985 6.014 38.901", "Pd 6.001 6.014 40.862", "Pd 3.982 6.014 42.709", "As 0.030 6.014 33.103", "Ga 1.994 2.007 34.602", "As 1.994 4.011 36.028", "Ga 4.101 0.003 37.393", "Pd 6.001 4.011 38.994", "Pd 3.948 4.011 40.828", "Pd 1.994 4.011 42.726", "Pd 4.018 2.007 38.900", "Pd 1.994 2.007 40.792", "Pd 0.006 2.007 42.709", "As 0.030 2.007 33.103", "Ga 1.994 6.014 34.602", "As 1.994 0.004 36.028", "Ga 4.101 4.011 37.393", "Pd 6.001 0.004 38.994", "Pd 3.948 0.004 40.828", "Pd 1.994 0.004 42.726", "Pd 4.018 6.014 38.901", "Pd 1.994 6.014 40.792", "Pd 0.006 6.014 42.709", "Pd 8.005 4.010 44.576", "Pd 6.001 4.010 46.434", "Pd 4.000 4.010 48.311", "Pd 1.995 4.010 50.174", "Pd 8.005 4.010 52.024", "Pd 6.000 4.010 53.895", "Pd 6.001 2.007 44.566", "Pd 4.003 2.007 46.442", "Pd 1.994 2.007 48.308", "Pd 8.005 2.006 50.171", "Pd 6.001 2.006 52.024", "Pd 3.997 2.006 53.895", "Pd 8.005 0.003 44.576", "Pd 6.001 0.003 46.434", "Pd 4.000 0.003 48.311", "Pd 1.995 0.003 50.174", "Pd 8.005 0.003 52.024", "Pd 6.000 0.003 53.895", "Pd 6.001 6.014 44.566", "Pd 4.003 6.014 46.442", "Pd 1.994 6.014 48.308", "Pd 8.005 6.014 50.171", "Pd 6.001 6.013 52.024", "Pd 3.997 6.013 53.895", "Pd 3.998 4.010 44.576", "Pd 1.994 4.010 46.443", "Pd 8.003 4.010 48.311", "Pd 6.002 4.010 50.176", "Pd 3.998 4.010 52.024", "Pd 1.993 4.010 53.895", "Pd 1.994 2.007 44.590", "Pd 8.000 2.007 46.442", "Pd 6.002 2.007 48.309", "Pd 3.998 2.006 50.171", "Pd 1.994 2.006 52.024", "Pd 8.004 2.006 53.895", "Pd 3.998 0.003 44.576", "Pd 1.994 0.003 46.443", "Pd 8.003 0.003 48.311", "Pd 6.002 0.003 50.176", "Pd 3.998 0.003 52.024", "Pd 1.993 0.003 53.895", "Pd 1.994 6.014 44.590", "Pd 8.000 6.014 46.442", "Pd 6.002 6.014 48.309", "Pd 3.998 6.014 50.171", "Pd 1.994 6.013 52.024", "Pd 8.004 6.013 53.895"], "doped": ["As 1.993 0.056 7.393", "Ga 4.170 4.029 8.999", "As 3.997 6.028 10.414", "Ga 6.000 1.987 11.833", "As 6.000 4.011 13.236", "Ga 8.012 0.005 14.670", "As 8.004 2.009 16.089", "As 1.992 3.876 7.781", "Ga 3.823 0.022 9.000", "As 3.997 2.021 10.414", "Ga 6.000 6.035 11.834", "As 6.000 0.005 13.267", "Ga 7.995 4.012 14.670", "As 8.003 6.016 16.089", "As 6.001 7.883 7.782", "Ga 7.829 4.029 9.000", "As 8.004 6.028 10.414", "Ga 1.993 2.028 11.834", "As 1.993 4.012 13.267", "Ga 3.988 0.005 14.670", "As 3.996 2.009 16.089", "As 6.000 4.062 7.393", "Ga 0.164 0.022 9.000", "As 8.004 2.021 10.414", "Ga 1.993 5.994 11.833", "As 1.993 0.004 13.236", "Ga 4.006 4.012 14.670", "As 3.997 6.016 16.089", "H 1.991 6.561 7.272", "H 1.995 4.652 6.495", "H 1.991 2.508 7.150", "H 6.002 6.514 7.152", "H 6.001 0.644 6.495", "H 6.000 2.554 7.272", "Ga 1.993 6.013 17.507", "As 1.993 0.005 18.924", "Ga 3.997 4.012 20.346", "As 3.995 6.015 21.765", "Ga 5.999 2.007 23.182", "As 5.999 4.012 24.599", "Ga 8.001 0.004 26.022", "As 7.999 2.008 27.441", "Ga 1.993 6.012 28.851", "As 1.993 0.004 30.262", "Ga 3.987 4.011 31.702", "Ga 1.993 2.011 17.508", "As 1.993 4.012 18.928", "Ga 3.995 0.005 20.346", "As 3.995 2.008 21.765", "Ga 5.999 6.016 23.182", "As 6.000 0.004 24.601", "Ga 8.000 4.011 26.021", "As 7.999 6.014 27.441", "Ga 1.993 2.010 28.851", "As 1.993 4.011 30.271", "Ga 3.981 0.004 31.695", "Ga 6.000 6.018 17.509", "As 6.000 0.005 18.929", "Ga 8.003 4.012 20.346", "As 8.004 6.015 21.765", "Ga 1.993 2.008 23.186", "As 1.992 4.012 24.606", "Ga 3.998 0.004 26.022", "As 4.001 2.008 27.441", "Ga 6.000 6.015 28.869", "As 6.001 0.004 30.292", "Ga -0.001 4.011 31.701", "Ga 6.000 2.006 17.508", "As 6.000 4.012 18.926", "Ga 8.005 0.005 20.346", "As 8.004 2.008 21.765", "Ga 1.992 6.015 23.186", "As 1.992 0.004 24.605", "Ga 3.999 4.011 26.021", "As 4.001 6.014 27.441", "Ga 6.000 2.007 28.869", "As 6.000 4.011 30.291", "Ga 0.005 0.004 31.698", "As 3.975 6.018 33.118", "Ga 5.999 1.993 34.497", "As 5.999 4.011 35.867", "Al 7.968 0.006 37.458", "Pd 1.991 4.010 38.775", "Pd 0.027 4.011 40.837", "Pd 6.001 4.010 42.701", "Pd 7.995 2.009 38.903", "Pd 6.001 1.994 40.842", "Pd 3.989 2.006 42.707", "As 3.975 2.004 33.118", "Ga 5.999 6.028 34.497", "As 6.026 0.004 35.922", "Ga 7.928 4.011 37.390", "Pd 2.000 0.003 38.798", "Pd 0.012 0.003 40.810", "Pd 6.004 0.003 42.711", "Pd 7.995 6.012 38.902", "Pd 6.001 6.026 40.842", "Pd 3.989 6.014 42.707", "As 0.012 6.016 33.120", "Ga 1.996 2.008 34.584", "As 1.996 4.010 36.008", "Ga 4.036 0.003 37.377", "Pd 6.006 4.010 38.960", "Pd 3.963 4.010 40.824", "Pd 1.995 4.010 42.722", "Pd 4.010 2.005 38.899", "Pd 1.996 2.007 40.803", "Pd 0.000 2.001 42.705", "As 0.012 2.005 33.119", "Ga 1.996 6.013 34.584", "As 1.968 0.003 36.000", "Ga 4.074 4.010 37.399", "Pd 5.998 0.003 38.889", "Pd 3.976 0.003 40.829", "Pd 1.992 0.003 42.715", "Pd 4.010 6.015 38.899", "Pd 1.996 6.013 40.802", "Pd 0.000 6.019 42.705", "Pd 8.004 4.010 44.571", "Pd 6.002 4.010 46.432", "Pd 3.999 4.010 48.309", "Pd 1.994 4.010 50.173", "Pd 8.005 4.010 52.024", "Pd 6.000 4.010 53.895", "Pd 6.002 2.007 44.569", "Pd 4.000 2.007 46.440", "Pd 1.995 2.007 48.307", "Pd 8.005 2.006 50.170", "Pd 6.001 2.006 52.024", "Pd 3.997 2.006 53.895", "Pd 8.005 0.003 44.577", "Pd 6.001 0.003 46.435", "Pd 3.999 0.003 48.309", "Pd 1.994 0.003 50.173", "Pd 8.005 0.003 52.024", "Pd 6.000 0.003 53.895", "Pd 6.002 6.013 44.569", "Pd 4.000 6.013 46.440", "Pd 1.995 6.013 48.307", "Pd 8.005 6.014 50.170", "Pd 6.001 6.013 52.024", "Pd 3.997 6.013 53.895", "Pd 3.999 4.010 44.572", "Pd 1.994 4.010 46.437", "Pd 8.004 4.010 48.309", "Pd 6.001 4.010 50.176", "Pd 3.998 4.010 52.024", "Pd 1.993 4.010 53.895", "Pd 1.994 2.005 44.583", "Pd 8.003 2.008 46.441", "Pd 6.001 2.007 48.307", "Pd 3.998 2.006 50.171", "Pd 1.994 2.006 52.024", "Pd 8.004 2.006 53.895", "Pd 3.998 0.003 44.576", "Pd 1.995 0.003 46.440", "Pd 8.004 0.003 48.309", "Pd 6.001 0.003 50.174", "Pd 3.998 0.003 52.024", "Pd 1.993 0.003 53.895", "Pd 1.994 6.015 44.583", "Pd 8.003 6.012 46.440", "Pd 6.001 6.013 48.307", "Pd 3.998 6.013 50.171", "Pd 1.994 6.013 52.024", "Pd 8.004 6.013 53.895"]}, "notes_on_the_results": {"warnings": ["With spin, a site in the third atomic layer of GaAs kept a moment, but the metal turned magnetic too. It is given without spin, and so lies somewhat too high."]}, "run_times": ["r²SCAN relaxation in our DFT code, 6 runs (166 atoms): 561 to 761 s each on 16 vCPUs (AMD EPYC).", "search of the dopant's sites with the learned potential PET-MAD (166 atoms): 210 s on 16 vCPUs (AMD EPYC).", "r²SCAN single point in our DFT code, 10 runs (166 atoms): 336 to 867 s each on 32 vCPUs (AMD EPYC).", "HSE06 single point in our DFT code, 8 runs (166 atoms): 485 to 630 s each on 32 vCPUs (AMD EPYC).", "r²SCAN single point in our DFT code, 8 runs (166 atoms): 162 to 236 s each on 16 vCPUs (AMD EPYC).", "r²SCAN relaxation in our DFT code, 3 runs (332 atoms): 778 to 1,279 s each on 32 vCPUs (AMD EPYC).", "run in our DFT code that needed a larger machine, 3 runs (332 atoms): 347 to 960 s each on 32 vCPUs (AMD EPYC).", "run in our DFT code that needed a larger machine (332 atoms): 248 s on 60 vCPUs (AMD EPYC).", "r²SCAN single point in our DFT code, 3 runs (332 atoms): 554 to 1,240 s each on 60 vCPUs (AMD EPYC, Intel Xeon).", "r²SCAN band edges of a bulk crystal in our DFT code, 2 runs (2 atoms): 5 to 7 s each on 16 vCPUs (AMD EPYC).", "HSE06 band edges of a bulk crystal in our DFT code (2 atoms): 8 s on 16 vCPUs (AMD EPYC)."]}